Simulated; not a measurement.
{"formula": "Rb2PbF6", "space_group": "P-3m1", "property": "spin–orbit splittings at the band edges", "method": {"name": "r²SCAN with spin–orbit coupling", "program": "dft", "known_error": "In our tests on 11 semiconductors with no atom heavier than tellurium, r²SCAN's split-off energies were typically 5% under the measured ones (in Carrier and Wei, arXiv:cond-mat/0403409), while its gaps are usually too narrow, and its spin splittings have had only one test against measurement (Sakano et al., arXiv:1205.3005)."}, "notes": ["The bands, and so the gap, were made self-consistent with spin–orbit coupling, with no atom moved.", "The crystal has an inversion, which with time reversal keeps every level twofold, so no band's spins are split.", "The remaining notes are on the crystal's structure and ground state.", "The gap of a halide in r²SCAN is typically 25 to 35% too narrow, by our tests."], "caution": "The crystal's structure or ground state is in some doubt; see the notes after the results.", "values": {"r²SCAN_gap_without_the_coupling_eV": 4.38, "r²SCAN_gap_with_the_coupling_eV": 4.39, "valence_top_at": "M", "conduction_bottom_at": "Γ", "valence_spin_splitting_meV": 0, "valence_spin_splitting_coefficient_α_eV_Å": 0, "conduction_spin_splitting_meV": 0, "conduction_spin_splitting_coefficient_α_eV_Å": 0}, "structure": {"cell": {"a": 6.173, "c": 4.767}, "sites": [["Rb", "2d", "1/3", "2/3", 0.2922], ["Pb", "1a", 0, 0, 0], ["F", "6i", 0.1641, 0.8359, 0.7667]], "relaxed_in": "r²SCAN", "starting_structure": "a calculated one, made by putting other elements into a structure from the Materials Project or the Crystallography Open Database and relaxing it with the learned potential PET-OMat"}, "ground_state": {"method": "r²SCAN", "program": "dft", "energy_above_hull_meV_per_atom": 0, "magnetic_order": "none"}, "notes_on_the_results": {"notes": ["Without the coupling, neither edge is a threefold level that lies clear of the other bands, so no split-off energy is given.", "The remaining notes are on the crystal's structure and ground state.", "Learned potentials relaxed some other structures of this formula and put them higher, and DFT didn't calculate them, so one may still be lower."]}, "run_times": {"this_property": ["r²SCAN+SOC single point with band energies (9 atoms, 80 k-points, with a search for the band edges over many further k-points): 9 s on 16 vCPUs (Intel Xeon)."]}}